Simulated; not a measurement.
{"formula": "CaCr2O7", "space_group": "P2_1", "property": "phonon spectrum", "method": {"name": "harmonic phonons by finite displacements in r²SCAN", "program": "The DFT code for the forces and phonopy 4.13 for the dynamical matrices, with our own scripts for the force constants, their interpolation and the sums", "known_error": "In our tests of r²SCAN on insulators without moments, the highest optical frequency at Γ, without any longitudinal shift, was typically 1.3% from the measured one (91 crystals) and the entropy at 298 K 1.2% (62), with nine in ten within about 6 and 4%, but one soft polar mode was 30% too low. Those tests had phonopy's usual interpolation, and not this one, which hasn't been tested against measurement. It's least sure for the softest sound waves, which it can make too stiff or too soft, and so for the displacements, above all in layers, chains or molecules."}, "notes": ["The force constants are from frozen waves at 8 distinct wavevectors, on a superlattice that is at least 13 Å across. One further wave was calculated apart, and the interpolation doesn't use it.", "The LO–TO splitting is from Born charges and ε∞ found by perturbation theory with r²SCAN.", "The optical frequencies at Γ are without the shift of the longitudinal modes.", "The sums over the modes are given whether or not the crystal survives to each temperature, and leave out anharmonicity and thermal expansion.", "An instability between the calculated wavevectors could be missed, as could a weak one to a uniform strain.", "The Debye temperature is that of a Debye spectrum with the same mean frequency, and can lie far from the usual one, which rests on the sound waves.", "Wavevectors q are in the reciprocal axes of the conventional cell.", "The remaining notes are on the crystal's structure and ground state.", "In a chromate or an alkali metal's vanadate, the gap in r²SCAN can be too wide, as four were by 15 to 23% in our tests."], "caution": "Some of these results are doubtful; see the notes after them.", "values": {"has_imaginary_modes": null, "highest_frequency_cm-1": 1077, "optical_frequencies_at_gamma_cm-1": [30, 34, 44, 46, 56, 66, 73, 80, 88, 99, 101, 126, 139, 141, 144, 213, 215, 221, 222, 225, 235, 236, 242, 253, 256, 286, 287, 332, 333, 358, 363, 366, 377, 380, 385, 387, 389, 399, 403, 433, 448, 570, 573, 824, 830, 925, 947, 948, 964, 972, 977, 980, 992, 1002, 1016, 1054, 1068], "highest_longitudinal_frequency_at_gamma_cm-1": 1077, "frequencies_at_zone_boundary_cm-1": {"q = (0, 0, 1/2)": [13, 28, 30, 46, 49, 52, 60, 61, 74, 74, 88, 88, 115, 136, 140, 143, 186, 191, 201, 205, 220, 224, 233, 233, 235, 242, 246, 248, 258, 262, 330, 335, 359, 363, 369, 380, 382, 388, 390, 392, 400, 414, 434, 448, 571, 572, 845, 855, 925, 941, 951, 965, 977, 977, 992, 1002, 1025, 1045, 1054, 1066], "q = (1/2, 0, 0)": [17, 36, 37, 44, 44, 53, 53, 66, 72, 75, 82, 85, 96, 103, 115, 163, 169, 174, 198, 199, 210, 226, 230, 235, 236, 243, 254, 269, 291, 297, 331, 332, 362, 363, 374, 374, 382, 383, 386, 391, 397, 401, 437, 445, 573, 575, 826, 877, 929, 942, 962, 962, 970, 976, 980, 989, 1005, 1047, 1062, 1066], "q = (1/2, 1/2, 1/2)": [26, 26, 46, 46, 56, 56, 67, 67, 84, 84, 103, 103, 156, 156, 174, 174, 181, 181, 202, 202, 203, 203, 230, 230, 235, 235, 246, 246, 269, 269, 332, 332, 363, 363, 377, 377, 381, 381, 390, 390, 407, 407, 438, 438, 575, 575, 838, 838, 931, 931, 951, 951, 974, 974, 988, 988, 1042, 1042, 1063, 1063], "q = (0, 1/2, 1/2)": [30, 30, 43, 43, 57, 57, 65, 65, 85, 85, 100, 100, 125, 125, 175, 175, 185, 185, 198, 198, 212, 212, 223, 223, 237, 237, 248, 248, 258, 258, 334, 334, 363, 363, 377, 377, 381, 381, 390, 390, 405, 405, 443, 443, 571, 571, 836, 836, 941, 941, 949, 949, 977, 977, 1004, 1004, 1027, 1027, 1065, 1065], "q = (0, 1/2, 0)": [30, 30, 37, 37, 50, 50, 58, 58, 62, 62, 99, 99, 104, 104, 133, 133, 177, 177, 202, 202, 219, 219, 229, 229, 233, 233, 254, 254, 287, 287, 332, 332, 363, 363, 375, 375, 380, 380, 387, 387, 400, 400, 443, 443, 572, 572, 825, 825, 946, 946, 965, 965, 976, 976, 989, 989, 1011, 1011, 1073, 1073], "q = (1/2, 0, 1/2)": [30, 32, 43, 45, 48, 52, 55, 66, 78, 81, 88, 93, 94, 154, 157, 172, 182, 192, 193, 198, 223, 232, 233, 233, 236, 241, 243, 248, 267, 274, 331, 332, 361, 365, 374, 375, 380, 380, 388, 392, 403, 411, 436, 440, 572, 582, 836, 841, 929, 942, 948, 961, 973, 975, 985, 992, 1012, 1057, 1060, 1070], "q = (1/2, 1/2, 0)": [33, 33, 44, 44, 48, 48, 64, 64, 77, 77, 89, 89, 118, 118, 162, 162, 183, 183, 188, 188, 210, 210, 222, 222, 233, 233, 259, 259, 293, 293, 332, 332, 363, 363, 376, 376, 381, 381, 388, 388, 401, 401, 439, 439, 573, 573, 846, 846, 931, 931, 964, 964, 975, 975, 981, 981, 1030, 1030, 1066, 1066]}, "dispersion_cm-1": {"(ζ, 0, 0)": {"ζ = 0": [0, 0, 0, 30, 34, 45, 45, 56, 65, 73, 80, 88, 99, 104, 128, 139, 141, 144, 213, 220, 222, 225, 234, 235, 242, 249, 256, 272, 286, 289, 332, 333, 358, 363, 371, 377, 380, 385, 387, 389, 399, 403, 433, 452, 573, 575, 830, 877, 925, 948, 958, 964, 972, 977, 982, 992, 1002, 1046, 1054, 1071], "ζ = 1/4*": [13, 26, 31, 40, 41, 49, 55, 62, 65, 73, 76, 90, 96, 110, 115, 137, 158, 164, 203, 213, 217, 230, 232, 235, 240, 243, 255, 272, 289, 292, 331, 333, 360, 364, 369, 380, 382, 385, 385, 389, 396, 403, 435, 449, 573, 575, 828, 877, 927, 945, 961, 963, 971, 975, 982, 991, 1003, 1047, 1058, 1069], "ζ = 1/2": [17, 36, 37, 44, 44, 53, 53, 66, 72, 75, 82, 85, 96, 103, 115, 163, 169, 174, 198, 199, 210, 226, 230, 235, 236, 243, 254, 269, 291, 297, 331, 332, 362, 363, 374, 374, 382, 383, 386, 391, 397, 401, 437, 445, 573, 575, 826, 877, 929, 942, 962, 962, 970, 976, 980, 989, 1005, 1047, 1062, 1066]}, "(0, ζ, 0)": {"ζ = 0": [0, 0, 0, 30, 34, 44, 46, 60, 67, 73, 80, 88, 99, 101, 126, 140, 144, 150, 213, 215, 221, 223, 225, 235, 236, 253, 255, 273, 286, 287, 332, 333, 358, 364, 366, 378, 379, 385, 387, 389, 399, 403, 433, 448, 570, 573, 824, 830, 947, 947, 964, 968, 972, 977, 980, 996, 1002, 1016, 1068, 1077], "ζ = 1/4*": [16, 26, 32, 37, 40, 50, 50, 59, 70, 71, 89, 94, 101, 101, 128, 136, 154, 161, 211, 216, 221, 221, 223, 227, 234, 252, 253, 262, 287, 287, 332, 333, 361, 365, 367, 378, 378, 385, 386, 387, 398, 402, 437, 447, 571, 573, 824, 828, 946, 947, 965, 967, 973, 978, 982, 995, 1005, 1015, 1070, 1076], "ζ = 1/2": [30, 30, 37, 37, 50, 50, 58, 58, 62, 62, 99, 99, 104, 104, 133, 133, 177, 177, 202, 202, 219, 219, 229, 229, 233, 233, 254, 254, 287, 287, 332, 332, 363, 363, 375, 375, 380, 380, 387, 387, 400, 400, 443, 443, 572, 572, 825, 825, 946, 946, 965, 965, 976, 976, 989, 989, 1011, 1011, 1073, 1073]}, "(0, 0, ζ)": {"ζ = 0": [0, 0, 0, 30, 34, 45, 45, 56, 65, 73, 80, 88, 99, 104, 127, 139, 141, 144, 213, 215, 222, 223, 225, 235, 236, 242, 255, 256, 286, 314, 332, 336, 358, 363, 372, 377, 381, 386, 387, 391, 399, 403, 433, 448, 571, 573, 830, 868, 925, 948, 949, 964, 972, 978, 992, 1002, 1015, 1044, 1054, 1068], "ζ = 1/4*": [16, 19, 23, 42, 45, 53, 54, 62, 70, 76, 84, 88, 109, 127, 139, 143, 146, 149, 207, 210, 222, 227, 228, 234, 235, 242, 252, 256, 273, 293, 331, 335, 359, 363, 370, 378, 381, 387, 389, 391, 399, 410, 434, 448, 571, 572, 836, 863, 925, 943, 951, 964, 975, 979, 990, 1002, 1020, 1045, 1054, 1067], "ζ = 1/2": [13, 28, 30, 46, 49, 52, 60, 61, 74, 74, 88, 88, 115, 136, 140, 143, 186, 191, 201, 205, 220, 224, 233, 233, 235, 242, 246, 248, 258, 262, 330, 335, 359, 363, 369, 380, 382, 388, 390, 392, 400, 414, 434, 448, 571, 572, 845, 855, 925, 941, 951, 965, 977, 977, 992, 1002, 1025, 1045, 1054, 1066]}}, "density_of_states": {"bin_width_cm-1": 100, "percent_of_modes": [20, 12, 18, 17, 6, 3, 0, 0, 3, 13, 7]}, "mean_frequency_cm-1": 409, "mean_frequency_by_element_cm-1": {"Ca": 207, "Cr": 434, "O": 431}, "debye_temperature_of_the_mean_frequency_K": 784, "widest_gap_cm-1": 242, "branch_groups": [{"branches": 32, "range_cm-1": [0, 339], "kinetic_energy_percent": {"O": 64, "Cr": 18, "Ca": 18}}, {"branches": 10, "range_cm-1": [358, 414], "kinetic_energy_percent": {"O": 82, "Cr": 16}}, {"branches": 2, "range_cm-1": [433, 452], "kinetic_energy_percent": {"O": 83, "Cr": 16}}, {"branches": 2, "range_cm-1": [570, 582], "kinetic_energy_percent": {"O": 57, "Cr": 43}}, {"branches": 2, "range_cm-1": [824, 897], "kinetic_energy_percent": {"O": 75, "Cr": 25}}, {"branches": 12, "range_cm-1": [925, 1077], "kinetic_energy_percent": {"O": 76, "Cr": 24}}], "zero_point_energy_meV_per_atom": 76.1, "vibrational_free_energy_meV_per_atom": {"50 K": 75, "100 K": 72, "200 K": 59, "298 K": 39, "600 K": -58, "1000 K": -239}, "vibrational_entropy_J_per_K_mol_atoms": {"50 K": 3.6, "100 K": 8.4, "200 K": 16.7, "298 K": 23.2, "600 K": 37.4, "1000 K": 49.2}, "isochoric_heat_capacity_J_per_K_mol_atoms": {"50 K": 4.9, "100 K": 9.2, "200 K": 14.8, "298 K": 17.9, "600 K": 22.2, "1000 K": 23.8}, "isochoric_specific_heat_at_298_K_J_per_g_K": 0.699, "mean_on_site_force_constant_N_per_m": {"Ca": 116, "Cr": 996, "O": 284}, "rms_displacement_along_one_axis_at_298_K_Å": null, "rms_displacement_along_one_axis_at_0_K_Å": null, "rms_displacement_by_axis_at_298_K_Å": null}, "structure": {"cell": {"a": 6.745, "b": 7.249, "c": 7.215, "beta": 104.95}, "sites": [["Ca", "2a", 0.1295, 0, 0.0324], ["Cr", "2a", 0.2485, 0.9132, 0.571], ["Cr", "2a", 0.3527, 0.4981, 0.0871], ["O", "2a", 0.1093, 0.9855, 0.7079], ["O", "2a", 0.1745, -0.0011, 0.357], ["O", "2a", 0.198, 0.3215, 0.0368], ["O", "2a", 0.2018, 0.6773, 0.0515], ["O", "2a", 0.2496, 0.6967, 0.5658], ["O", "2a", 0.494, 0.4908, 0.32], ["O", "2a", 0.4921, 0.0022, 0.0467]], "relaxed_in": "r²SCAN", "starting_structure": "a calculated one from the Alexandria database"}, "ground_state": {"method": "r²SCAN", "program": "dft", "energy_above_hull_meV_per_atom": 41, "magnetic_order": "none"}, "notes_on_the_results": {"notes": ["For the interpolation, each force constant, apart from the dipoles' part, which is summed by Ewald's method, is shared among its pair's periodic images, with weights that fall as the seventh power of their distance, and the shares are then adjusted to meet Born and Huang's conditions of rotational invariance and zero stress. That leaves the modes at the superlattice's own wavevectors as they were calculated.", "Calculated apart, the lowest mode is 14 cm⁻¹ at q = (1/5, 0, 0), where the interpolation gives 11.", "The mode of 13 cm⁻¹ at q = (0, 0, 1/2) is within the calculation's noise of zero, and so might be imaginary.", "The zone's boundary is listed only where a wave doubles the cell. The softest mode there has 62% of its kinetic energy on O and 31% on Cr, and moves the atoms mostly along b. O moves furthest.", "A mode at Γ or on the zone's boundary is too soft, beside the calculation's noise, to be sure of its frequency or that it's real, so the displacements are unsettled and may be far off, and the sums at 50 to 200 K are less sure than the rest.", "The dispersion's lines are in the reciprocal axes of the conventional cell, and run from Γ up to the wave that doubles the primitive cell. A point with * is interpolated, which is least sure for the lowest branches, and can make a real mode imaginary, or an imaginary one real. At ζ = 0 the longitudinal modes have their shift for that direction."]}, "run_times": {"this_property": ["r²SCAN single point, 2 runs (20 atoms): 37 s (60 k-points) and 38 s (48 k-points) on 4 vCPUs (Intel Xeon).", "r²SCAN single point, 300 runs: from 5 s (20 atoms, 48 k-points) to 2.1 min (100 atoms, 12 k-points) on 16 vCPUs, summing to 2.7 h.", "r²SCAN DFPT permittivity and Born charges with their ground state (20 atoms, 40 k-points, further k-points of its own for the field's response): 20 s on 16 vCPUs (Intel Xeon).", "phonopy, phonon spectrum and thermal properties from given force constants (20 atoms): 6 s on 4 vCPUs (AMD EPYC).", "phonopy, phonon spectrum and thermal properties from given force constants (20 atoms): 38 s on 1 vCPU (Intel Xeon).", "phonopy, phonon density of states from given force constants (20 atoms): 11 s on 1 vCPU (Intel Xeon).", "phonopy, phonon dispersion from given force constants (20 atoms): 1 s on 1 vCPU (Intel Xeon).", "Together these used 44 vCPU-hours."]}}